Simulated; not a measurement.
{"formula": "MnRh5S", "space_group": "P4/mmm", "property": "optical response and colour of a metal", "method": {"name": "r²SCAN", "program": "dft", "known_error": "In our tests on 21 metals, its reflectance near 633 nm missed the measured one by 4 percentage points in the median, but by 19 to 28 in copper, TiN and AuAl₂, and in an earlier test by 38 in VN."}, "notes": ["The spectrum is that of independent particles, without local fields or spin–orbit coupling. The free electrons' damping isn't calculated, but taken as 0.1 eV. The transitions between bands are smeared by 0.1 eV, and their lifetimes, which would smooth peaks and dips, are left out.", "A reflectance is a flat surface's at normal incidence, and the colour is that of its mirror reflection in daylight. They and ε are means over polarisations. The film is free-standing and has that mean ε, and the sunlight is AM1.5G. The sphere is far smaller than the wavelength, and a value for a range is a mean over photon energy. The dip is the lowest clear local minimum from 390 to 750 nm, and its place is only rough.", "These are the figures of the magnetic order that is given, and can change much with that order. The plasma energy and colour can be far off if the moments are false.", "The lowest plasmon is taken as the first energy at which ε₁ rises through zero with an ε₂ under 2, or under 5 if that zero is sharp. The strongest peak of energy loss can lie far higher. Over 8 eV ε₁ often grazes zero, so the plasmon can be many eV wide, and another zero could have counted. Its energy hasn't been tested against measurement.", "The remaining notes are on the crystal's structure and ground state.", "r²SCAN can give a metal moments that are too large, or that the real one lacks, and can choose the wrong order."], "values": {"unscreened_plasma_energy_of_free_electrons_eV": 4.62, "polarisation_of_plasmon_and_onset": "none, as they are those of the mean ε", "lowest_plasmon_eV": 21.74, "interband_onset_eV": null, "reflectance_percent": {"450 nm": 60, "550 nm": 58, "633 nm": 59, "650 nm": 61}, "permittivity_at_633_nm": {"ε1": -4.7, "ε2": 22}, "dip_in_reflectance": {"wavelength_nm": 510, "reflectance_percent": 57}, "interband_ε2": {"0.5 eV": 102, "0.75 eV": 75, "1 eV": 59, "1.25 eV": 47, "1.5 eV": 35, "2 eV": 22, "3 eV": 20, "5 eV": 6.7}, "plasmonic_quality_−ε1/ε2_at_633_nm": 0.21, "colour_CIELAB": {"L*": 81, "a*": 1, "b*": -1, "C*": 2}, "sunlight_absorbed_by_an_opaque_piece_percent": 33, "daylight_through_a_10_nm_film_percent": 18, "width_of_hyperbolic_range_eV": 0.0, "absorption_of_a_small_sphere_in_water_um2_per_um3": {"400 to 700 nm": 12, "700 to 1350 nm": 3.5}, "mean_interband_ε2_from_800_to_2500_nm": 61}, "structure": {"cell": {"a": 3.854, "c": 6.579}, "sites": [["Mn", "1a", 0, 0, 0], ["Rh", "1c", 0.5, 0.5, 0], ["Rh", "4i", 0, 0.5, 0.2906], ["S", "1d", 0.5, 0.5, 0.5]], "relaxed_in": "r²SCAN", "starting_structure": "a calculated one from the Alexandria database"}, "ground_state": {"method": "r²SCAN", "program": "dft", "energy_above_hull_meV_per_atom": 79, "magnetic_order": "ferromagnetic"}, "notes_on_the_results": {"notes": ["The mean ε₁ first rises through zero at 8.79 eV, but with an ε₂ of 2.6 that is too damped to count as a plasmon. With such a loss a zero counts only if its width is under a fifth of its energy, and this one's width is 2.34 eV. The lowest zero that is sharp, or has little loss, is the plasmon at 21.74 eV.", "The mean ε₂ of the transitions between bands is already over 1 at 0.3 eV, the lowest energy that is looked at, so no onset is given. A clear window, in which it stays under 1 just above the plasmon, is looked for only where the plasmon lies under 5 eV.", "At 633 nm, depending on the polarisation, it reflects 61% across c and 57% along c, a contrast of 4 points.", "The absorption of a small sphere of it in water has no strong, clear peak between 0.5 and 5 eV, but rises to 80 μm² per μm³ by 5 eV. The sphere's plasmon needs ε₁ near −3.5 and a small ε₂.", "From 2.47 eV to 2.91 eV, ε₁ is negative for one polarisation and positive for another, and that is the widest of several such stretches. But to count as hyperbolic it has to be larger in size than ε₂ in both, and no such range is 0.05 eV wide. Within that stretch it comes nearest at 2.72 eV, where ε is −7.9 + 23i across c and 2.9 + 20i along c."]}, "run_times": {"this_property": ["r²SCAN single point with independent-particle optics (7 atoms, 1,024 k-points, 117 bands, k·p interpolation between the k-points, spin-polarised): 2.1 min on 4 vCPUs (AMD EPYC)."]}}